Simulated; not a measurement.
{"formula": "TiVFeRu", "space_group": "P4mm", "property": "optical response and colour of a metal", "method": {"name": "r²SCAN", "program": "dft", "known_error": "In our tests on 21 metals, its reflectance near 633 nm missed the measured one by 4 percentage points in the median, but by 19 to 28 in copper, TiN and AuAl₂, and in an earlier test by 38 in VN."}, "notes": ["The spectrum is that of independent particles, without local fields or spin–orbit coupling. The free electrons' damping isn't calculated, but taken as 0.1 eV. The transitions between bands are smeared by 0.1 eV, and their lifetimes, which would smooth peaks and dips, are left out.", "A reflectance is a flat surface's at normal incidence, and the colour is that of its mirror reflection in daylight. They and ε are means over polarisations. The film is free-standing and has that mean ε, and the sunlight is AM1.5G. The sphere is far smaller than the wavelength, and a value for a range is a mean over photon energy. The dip is the lowest clear local minimum from 390 to 750 nm, and its place is only rough.", "These are the figures of the magnetic order that is given, and can change much with that order. The plasma energy and colour can be far off if the moments are false.", "The lowest plasmon is taken as the first energy at which ε₁ rises through zero with an ε₂ under 2, or under 5 if that zero is sharp. The strongest peak of energy loss can lie far higher. Over 8 eV ε₁ often grazes zero, so the plasmon can be many eV wide, and another zero could have counted. Its energy hasn't been tested against measurement.", "The remaining notes are on the crystal's structure and ground state.", "r²SCAN puts the magnetic metals Cr, Fe and Co too low in energy beside many of their compounds, so one that has been made can seem unstable, most of all where that element is among its competing phases.", "r²SCAN can give a metal moments that are too large, or that the real one lacks, and can choose the wrong order."], "values": {"unscreened_plasma_energy_of_free_electrons_eV": 4.08, "polarisation_of_plasmon_and_onset": "none, as they are those of the mean ε", "lowest_plasmon_eV": 12.59, "interband_onset_eV": null, "reflectance_percent": {"450 nm": 57, "550 nm": 56, "633 nm": 56, "650 nm": 56}, "permittivity_at_633_nm": {"ε1": 10, "ε2": 29}, "dip_in_reflectance": {"wavelength_nm": 720, "reflectance_percent": 55}, "interband_ε2": {"0.5 eV": 56, "0.75 eV": 34, "1 eV": 43, "1.25 eV": 40, "1.5 eV": 30, "2 eV": 29, "3 eV": 30, "5 eV": 12}, "colour_CIELAB": {"L*": 80, "a*": 0, "b*": -1, "C*": 1}, "sunlight_absorbed_by_an_opaque_piece_percent": 41, "daylight_through_a_10_nm_film_percent": 14, "width_of_hyperbolic_range_eV": 0.0, "absorption_of_a_small_sphere_in_water_um2_per_um3": {"400 to 700 nm": 7.9, "700 to 1350 nm": 3.8}, "mean_interband_ε2_from_800_to_2500_nm": 39}, "structure": {"cell": {"a": 2.992, "c": 5.971}, "sites": [["Ti", "1a", 0, 0, 0], ["V", "1a", 0, 0, 0.4851], ["Fe", "1b", 0.5, 0.5, 0.254], ["Ru", "1b", 0.5, 0.5, 0.7363]], "relaxed_in": "r²SCAN", "starting_structure": "a calculated one from the Alexandria database"}, "ground_state": {"method": "r²SCAN", "program": "dft", "energy_above_hull_meV_per_atom": 124, "magnetic_order": "ferrimagnetic"}, "notes_on_the_results": {"notes": ["The free electrons' plasma energy is 4.08 eV (4.0 across c and 4.2 along c). The mean ε₁ first rises through zero at 0.73 eV, but with an ε₂ of 39 that is too damped to count as a plasmon. The lowest zero that is sharp, or has little loss, is the plasmon at 12.59 eV.", "Up to 8 eV, the mean ε₂ of the transitions between bands has a local peak of 49 at 1.1 eV. It is already over 1 at 0.3 eV, the lowest energy that is looked at, so no onset is given. A clear window, in which it stays under 1 just above the plasmon, is looked for only where the plasmon lies under 5 eV.", "At 633 nm, depending on the polarisation, it reflects 57% across c and 54% along c, a contrast of 2 points by the unrounded values.", "The absorption of a small sphere of it in water has no strong, clear peak between 0.5 and 5 eV, but rises to 36 μm² per μm³ by 5 eV. The sphere's plasmon needs ε₁ near −3.5 and a small ε₂.", "From 1.18 eV to 1.35 eV, ε₁ is negative for one polarisation and positive for another, and that is the widest of several such stretches. But to count as hyperbolic it has to be larger in size than ε₂ in both, and no such range is 0.05 eV wide. Within that stretch it comes nearest at 1.24 eV, where ε is 4.6 + 42i across c and −2.3 + 42i along c."]}, "run_times": {"this_property": ["r²SCAN single point with independent-particle optics (4 atoms, 3,872 k-points, 968-point k-mesh for the optics, 68 bands, k·p interpolation between the k-points, spin-polarised): 3.6 min on 4 vCPUs (Intel Xeon)."]}}